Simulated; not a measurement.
{"formula": "Rh4Pb5", "space_group": "Fmmm", "property": "plasma frequency and Fermi velocity", "method": {"name": "r²SCAN", "program": "The DFT code and BoltzTraP2 26.3.1", "known_error": "In our tests on 28 metals, its plasma frequencies missed the measured ones by 13% in the median and were mostly too high, most of all in the magnets Fe and FeSn, at 1.7 and 2.6 times the measured."}, "notes": ["BoltzTraP2 interpolated the bands from 5201 irreducible k-points. The sums over the Fermi surface are at 300 K, without spin–orbit coupling. The plasma frequency is Drude's, unscreened. All electrons are taken to have one mean free path λ, which isn't calculated. Correlations that make electrons heavier are left out."], "caution": "The crystal's structure or ground state is in some doubt; see the notes after the results.", "values": {"plasma_frequency_eV": 2.92, "rms_fermi_velocity_1e5_m_per_s": 4.3, "resistivity_times_mean_free_path_1e-16_ohm_m2": 27.1, "lowest_plasma_frequency_eV": 2.41, "highest_plasma_frequency_eV": 3.74, "resistivity_times_mean_free_path_along_best_axis_1e-16_ohm_m2": 18.6, "resistivity_times_mean_free_path_along_worst_axis_1e-16_ohm_m2": 35.2}, "structure": {"cell": {"a": 5.775, "b": 9.895, "c": 26.708}, "sites": [["Rh", "8f", 0.25, 0.25, 0.25], ["Rh", "8i", 0, 0, 0.0844], ["Rh", "16j", 0.25, 0.25, 0.0814], ["Pb", "8h", 0, 0.1634, 0], ["Pb", "8i", 0, 0, 0.2855], ["Pb", "8i", 0, 0, 0.4117], ["Pb", "16m", 0, 0.1682, 0.1659]], "relaxed_in": "r²SCAN", "starting_structure": "a measured one from the Crystallography Open Database"}, "ground_state": {"method": "r²SCAN", "program": "dft", "energy_above_hull_meV_per_atom": 10, "magnetic_order": "none"}, "notes_on_the_results": {"notes": ["The plasma frequency is 3.74 eV along c, 2.42 along a and 2.41 along b, with a root mean square of 2.92. On their own k-mesh, these sums have 0.37 states per eV and atom at the Fermi level.", "The resistivity times λ is 18.6 × 10⁻¹⁶ Ω m² along c, 35.0 along a and 35.2 along b, with a harmonic mean of 27.1.", "The remaining notes are on the crystal's structure and ground state.", "Learned potentials relaxed some other structures of this formula and put them higher, and DFT didn't calculate them, so one may still be lower."]}, "run_times": {"this_property": ["r²SCAN single point with band energies, 19 runs (18 atoms, 120 k-points): from 18 s (bands at 48 k-points) to 2.5 min (bands at 743 k-points) on 16 vCPUs (AMD EPYC), summing to 28 min.", "BoltzTraP2, band interpolation and Boltzmann transport, 5 runs (18 atoms): from 4 s (7 bands, 48 irreducible k-points) to 22 s (8 bands, 1,892 irreducible k-points) on 4 vCPUs (AMD EPYC), summing to 41 s.", "BoltzTraP2, band interpolation and Boltzmann transport (18 atoms, 8 bands, 5,201 irreducible k-points): 85 s on 32 vCPUs (AMD EPYC).", "Together these used 8.2 vCPU-hours."]}}